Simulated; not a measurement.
{"formula": "SmRe4Si2", "space_group": "P4_2/mnm", "property": "orbital make-up of the electronic states", "method": {"name": "r²SCAN, with Löwdin's projections of the states", "program": "our DFT code", "known_error": "In our tests on 61 crystals, our DFT code and VASP agreed within 0.05 eV on a centre and 1 point on a share nine times in ten, but another choice of orbitals often changes a share by 10 to 60% of itself, and typically moves a centre by 0.1 eV, or by 0.3 for an early metal's d and 0.7 for a metal's p."}, "notes": ["Our DFT code projects the states on free atoms' orbitals, made orthogonal by Löwdin's method, and our own script averages over energy, so counts and shares are approximate.", "A shell's centre is the mean energy of the middle 80% of its filled states, over all its element's atoms, and its marks are the means around their 10% and 90% points. Its count includes its share of the bonds, so a formally empty shell has one too.", "Energies are from the Fermi level, and states are counted down to −12 eV, or −17 for Sm 5d and Si 3p. A shell may have gaps between its marks, so its centre is a mean and needn't be a level. Weight in a distant band can pull a mark far out, and the centre too.", "Densities of states are of both spins, and are converged to about 5%, except beside narrow peaks and in dips. Those at the Fermi level are averaged over about 0.1 eV, so beside a steep edge they take in its tail.", "The rest of the states lies in shells that aren't named, such as most elements' outer s, or in no orbital, as between the atoms. Most metals' empty p shells aren't projected on, so their neighbours' counts and shares take in part of that weight.", "The d shell of Sm is wide enough to take in part of the neighbours' states, so its weight in the filled states and at the Fermi level can be too high.", "These states are calculated without spin–orbit coupling, which would split Re 5d.", "The remaining notes are on the crystal's structure and ground state.", "A real form can lie above another if it is made at high pressure or temperature. DFT can also misrank two forms, as r²SCAN puts rutile above anatase, and hcp Co above bcc.", "Sm is calculated as trivalent, with its 4f electrons held in the core, so their moment and levels are left out. Its PAW file is pslibrary's, regenerated with an added f projector that was set by agreement with VASP.", "The ground state's values with spin–orbit coupling are our DFT code's without it, plus the changes that VASP finds in r²SCAN, since our DFT code can't add it with our PAW files that hold 4f electrons in the core."], "caution": "The crystal's structure or ground state is in some doubt; see the notes after the results.", "structure": {"cell": {"a": 7.407, "c": 4.125}, "sites": [["Sm", "2a", 0, 0, 0], ["Re", "8i", 0.1576, 0.5929, 0], ["Si", "4f", 0.2903, 0.2903, 0]], "relaxed_in": "r²SCAN", "starting_structure": "a calculated one from the Materials Project"}, "values": {"filled_shells": {"Sm 5d": {"electrons_per_atom": 2.4, "centre_eV": -2.87, "lower_mark_eV": -7.7, "upper_mark_eV": -0.7}, "Re 5d": {"electrons_per_atom": 6.0, "centre_eV": -2.99, "lower_mark_eV": -5.8, "upper_mark_eV": -0.9}, "Si 3p": {"electrons_per_atom": 2.9, "centre_eV": -3.98, "lower_mark_eV": -6.4, "upper_mark_eV": -1.3}}, "states_at_the_fermi_level_per_eV_per_atom": 0.51, "mean_states_per_eV_per_atom_in_ranges_from_the_fermi_level": {"−1.5 to 0 eV": 0.66, "−0.3 to 0 eV": 0.52, "0 to 0.3 eV": 0.49, "0 to 1.5 eV": 0.47}, "shares_at_the_fermi_level_percent": {"Re 5d": 67, "Sm 5d": 13, "Si 3p": 8, "the rest": 12}, "states_at_the_fermi_level_per_eV_per_atom_of_its_element": {"Sm 5d": 0.45, "Re 5d": 0.6, "Si 3p": 0.15}}, "ground_state": {"method": "r²SCAN", "program": "our DFT code", "energy_above_hull_meV_per_atom": 18, "magnetic_order_without_4f_moments": "none"}, "notes_on_the_results": {"notes": ["Within 1.5 eV of the Fermi level the density of states, per eV and atom and averaged over about 0.1 eV, is highest (1.06) at −1.00 eV. Within 1.5 eV of the Fermi level it is lowest (0.29) at −0.50 eV.", "The remaining notes are on the crystal's structure and ground state.", "The crystal lies 18 meV per atom above another structure of this formula, one built by analogy with a form of NdRe₄Si₂, in space group Pnnm."]}, "run_times": {"this_property": ["Our DFT code, r²SCAN single point with density of states (14 atoms, 225 k-points, 1,296-point k-mesh for the density of states): 26 s on 16 vCPUs (AMD EPYC)."]}}